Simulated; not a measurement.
{"material": "HfO2 with Lu on 6.25% of the cation sites and Ta on 6.25% of the cation sites, stress-free", "series": ["Fluorite oxides with 2 Lu on cation sites and 2 Ta on cation sites, in a cell of 32 formula units, stress-free: the host changes", "HfO2 with 2 X on cation sites and 2 Ta on cation sites, in a cell of 32 formula units, stress-free: the element X changes", "HfO2 with n Lu on cation sites and n Ta on cation sites, in a cell of 32 formula units, stress-free: the number n changes"], "method": "Plane-wave PAW DFT in our DFT code, with static nuclei, in a neutral periodic cell of 32 formula units, Hf28Lu2Ta2O64. Structures were searched with the learned potential PET-MAD, which also proposed the steps, and relaxed on r²SCAN+rVV10's forces at the k-point (¼, ¼, ¼). Values in r²SCAN, PBEsol and LDA are each relaxed again in that functional, on its own lattice, and HSE06's are single points on the r²SCAN+rVV10 structures. Energies, gaps and charges are taken on four k-points that include Γ, after a search for lower electronic states, which also tries spin in the main method, and in the others if the gap is narrow. A gap is between the last filled and the first empty level there, a defect's included. The smooth cutoff is centred at 570 eV, or 510 eV in HSE06. The cell's edges are free and its angles held, but for the monoclinic phase's own. The polar phase's long axis is a, its polar and spacer layers alternate along b, and its polar axis is c. Space groups are those of the pure oxides. Each phase was tested for a plateau by relaxing its atoms further, towards 0.001 eV/Å, and then its cell if they moved, and any fall of over 0.5 meV per formula unit was kept. The cations are in one fixed quasi-random arrangement. VASP 6.6.1 repeated the r²SCAN+rVV10 points at (¼, ¼, ¼) and 600 eV. Coordinations are Hoppe's effective ones, with their weighted bond lengths. The search for the tetragonal phase leans against forms in which Hf and Zr lose their eighth bond, and of two searches for a sevenfold phase, one that keeps it whole is preferred to one that half collapses. Two cells' levels are lined up by the mean electrostatic potential at their O atoms. There is no vibrational, surface or interface energy.", "known_errors": ["The checks against measurements give mean differences, for r²SCAN+rVV10 unless another method is named. Our marks were set beforehand. A value's is in brackets, and changes between compositions or stresses have to be within 50% of their size, with 80% going the right way.", "The polar phase's lattice constants, against measured ones of HfO2 with Ce, Y or Zr and of ZrO2: 0.6% off on 16 values (mark 1%). This met our marks.", "The HSE06 gap, against a film of Hf0.5Zr0.5O2: 6% too high on 1 value (mark 10%). This met our marks.", "The tetragonal phase's energy over the monoclinic's at 0 K, against the heats of that change in hot HfO2 and ZrO2: 28% too high on 2 values (mark 30%); the change is 98% off. This missed our marks.", "Whether the dopants with which one lab found a high remanent polarisation (Y, La, Sr, Ba, Nd, Sm and Er) favour polar over monoclinic HfO2, at 6.25%, more than those with a low one (Al, Ga, In, Mg, Co and Ni): 42 of 42 pairs go the right way. This met our marks. The order within either group wasn't tested.", "Which way HfO2's phases move with more Y, Sr, Ba, Mg or Ce, against experiment: 5 of 6 go the right way. This met our marks. The wrong one is Mg's.", "Other dopants weren't checked, nor the effects of vacancies or strain.", "VASP's r²SCAN+rVV10 differs by 6% on 23 energies (of 36 meV per formula unit on average).", "In undoped crystals, on 33 energies (of 47 meV per formula unit on average), the differences from the RPA are 6% for r²SCAN+rVV10, 33% for r²SCAN, 13% for PBEsol, 35% for LDA and 50% for HSE06.", "A doped cell's stress-free phases are searched twice, the second time harder. So a lower form may remain.", "Another quasi-random arrangement of the dopants changed 84 energies between phases by 24% on average, and 28 meV per formula unit at most."], "doubts": ["Some of these results are doubtful; see the notes after them."], "energy_over_the_polar_phase_meV_per_formula_unit": {"monoclinic (P2₁/c)": {"r²SCAN+rVV10": -40.0, "r²SCAN": -57.2, "PBEsol": -56.8, "LDA": -45.8, "HSE06": -64.5, "r²SCAN+rVV10 in VASP": -40.7, "methods_agree_on_the_sign": "yes"}, "antipolar orthorhombic (Pbca)": {"r²SCAN+rVV10": -19.4, "r²SCAN": -15.5, "PBEsol": -16.3, "LDA": -18.3, "HSE06": -12.8, "r²SCAN+rVV10 in VASP": -20.5, "methods_agree_on_the_sign": "yes"}, "tetragonal (P4₂/nmc)": {"r²SCAN+rVV10": 65.3, "r²SCAN": 63.9, "PBEsol": 61.4, "LDA": 57.6, "HSE06": 58.1, "r²SCAN+rVV10 in VASP": 66.4, "methods_agree_on_the_sign": "yes"}, "non-polar orthorhombic (Pbcn)": {"r²SCAN+rVV10": 60.6, "r²SCAN": 15.0, "PBEsol": 56.8, "LDA": 117.6, "HSE06": -9.8, "r²SCAN+rVV10 in VASP": 69.6, "methods_agree_on_the_sign": "no"}}, "lowest_of_these": {"r²SCAN+rVV10": "monoclinic", "r²SCAN": "monoclinic", "PBEsol": "monoclinic", "LDA": "monoclinic", "HSE06": "monoclinic", "r²SCAN+rVV10 in VASP": "monoclinic"}, "r²SCAN+rVV10_over_the_polar_phase_in_two_other_quasi_random_arrangements_searched_once_meV_per_formula_unit": [{"monoclinic": -43.6, "antipolar": -19.8, "tetragonal": 58.2, "Pbcn": 53.7}, {"monoclinic": -40.3, "antipolar": -19.7, "tetragonal": 69.7, "Pbcn": 54.9}], "changes": {"from": "HfO2, stress-free", "the monoclinic (P2₁/c) phase's energy over the polar phase's, in meV per formula unit": {"r²SCAN+rVV10": 4.2, "r²SCAN": 4.5, "PBEsol": 4.0, "LDA": 3.8, "HSE06": 4.8, "methods_agree_on_the_sign": "yes"}, "the antipolar orthorhombic (Pbca) phase's energy over the polar phase's, in meV per formula unit": {"r²SCAN+rVV10": 0.4, "r²SCAN": 0.5, "PBEsol": 0.4, "LDA": 0.3, "HSE06": 0.6, "methods_agree_on_the_sign": "too close to tell"}, "the tetragonal (P4₂/nmc) phase's energy over the polar phase's, in meV per formula unit": {"r²SCAN+rVV10": -16.0, "r²SCAN": -18.8, "PBEsol": -13.9, "LDA": -10.7, "HSE06": -19.1, "methods_agree_on_the_sign": "yes"}, "the non-polar orthorhombic (Pbcn) phase's energy over the polar phase's, in meV per formula unit": {"r²SCAN+rVV10": -5.3, "r²SCAN": -5.4, "PBEsol": -5.8, "LDA": -5.4, "HSE06": -5.7, "methods_agree_on_the_sign": "yes"}, "the polar phase's gap, in eV": {"r²SCAN+rVV10": -0.76, "r²SCAN": -0.75, "PBEsol": -0.66, "LDA": -0.66, "HSE06": -0.75, "methods_agree_on_the_sign": "yes"}, "the polar phase's last filled and first empty levels, in eV": {"HSE06": [0.04, -0.72]}}, "phases": {"polar orthorhombic (Pca2₁)": {"search": "PET-MAD relaxed 51 starts, of which 51 kept this phase, and r²SCAN+rVV10 refined 2.", "r²SCAN+rVV10": {"a_b_c_A": [5.233, 5.023, 5.048], "volume_per_cation_site_A3": 33.17, "by_element": {"Lu": {"coordination": 6.8, "bond_A": 2.224, "bader_charge_e": 2.22}, "Hf": {"coordination": 6.8, "bond_A": 2.131, "bader_charge_e": 2.73}, "Ta": {"coordination": 6.6, "bond_A": 2.046, "bader_charge_e": 3.04}, "O": {"coordination": 3.4, "bond_A": 2.127, "bader_charge_e": -1.36}}, "mean_anion_shifts_from_fluorite_A": {"tetragonal_along_a": 0.351, "polar_along_c": 0.286, "antipolar_along_c": 0.284}, "rms_shift_from_the_pure_phase_A": 0.06}, "r²SCAN": {"a_b_c_A": [5.25, 5.034, 5.064]}, "PBEsol": {"a_b_c_A": [5.231, 5.022, 5.047]}, "LDA": {"a_b_c_A": [5.184, 4.981, 5.002]}, "gap_eV": {"r²SCAN+rVV10": 4.22, "r²SCAN": 4.23, "PBEsol": 3.72, "LDA": 3.71, "HSE06": 5.39}}, "monoclinic (P2₁/c)": {"search": "PET-MAD relaxed 51 starts, of which 51 kept this phase, and r²SCAN+rVV10 refined 2.", "r²SCAN+rVV10": {"a_b_c_A": [5.26, 5.093, 5.188], "angles_deg": [90.0, 90.0, 99.2], "volume_per_cation_site_A3": 34.29, "by_element": {"Lu": {"coordination": 6.7, "bond_A": 2.214, "bader_charge_e": 2.21}, "Hf": {"coordination": 6.7, "bond_A": 2.126, "bader_charge_e": 2.72}, "Ta": {"coordination": 6.6, "bond_A": 2.044, "bader_charge_e": 3.04}, "O": {"coordination": 3.4, "bond_A": 2.124, "bader_charge_e": -1.35}}}, "r²SCAN": {"a_b_c_A": [5.297, 5.117, 5.185], "angles_deg": [90.0, 90.0, 99.4]}, "PBEsol": {"a_b_c_A": [5.274, 5.101, 5.178], "angles_deg": [90.0, 90.0, 99.6]}, "LDA": {"a_b_c_A": [5.214, 5.051, 5.146], "angles_deg": [90.0, 90.0, 99.5]}, "gap_eV": {"r²SCAN+rVV10": 4.11, "r²SCAN": 4.09, "PBEsol": 3.58, "LDA": 3.58, "HSE06": 5.24}, "last_filled_and_first_empty_levels'_shifts_from_the_polar_phase_eV": {"HSE06": [0.03, -0.12]}}, "antipolar orthorhombic (Pbca)": {"search": "PET-MAD relaxed 51 starts, of which 51 kept this phase, and r²SCAN+rVV10 refined 2.", "r²SCAN+rVV10": {"a_b_c_A": [5.22, 4.995, 5.052], "volume_per_cation_site_A3": 32.94, "by_element": {"Lu": {"coordination": 6.8, "bond_A": 2.227, "bader_charge_e": 2.22}, "Hf": {"coordination": 6.8, "bond_A": 2.133, "bader_charge_e": 2.73}, "Ta": {"coordination": 6.8, "bond_A": 2.052, "bader_charge_e": 3.05}, "O": {"coordination": 3.4, "bond_A": 2.129, "bader_charge_e": -1.36}}}, "r²SCAN": {"a_b_c_A": [5.23, 5.01, 5.067]}, "PBEsol": {"a_b_c_A": [5.219, 4.995, 5.051]}, "LDA": {"a_b_c_A": [5.178, 4.952, 5.006]}, "gap_eV": {"r²SCAN+rVV10": 4.22, "r²SCAN": 4.22, "PBEsol": 3.72, "LDA": 3.72, "HSE06": 5.41}, "last_filled_and_first_empty_levels'_shifts_from_the_polar_phase_eV": {"HSE06": [-0.12, -0.1]}}, "tetragonal (P4₂/nmc)": {"search": "PET-MAD relaxed 51 starts, of which 51 kept this phase, and r²SCAN+rVV10 refined 6.", "r²SCAN+rVV10": {"a_b_c_A": [5.182, 5.065, 5.063], "volume_per_cation_site_A3": 33.22, "by_element": {"Lu": {"coordination": 7.5, "bond_A": 2.274, "bader_charge_e": 2.24}, "Hf": {"coordination": 6.6, "bond_A": 2.133, "bader_charge_e": 2.74}, "Ta": {"coordination": 5.1, "bond_A": 1.966, "bader_charge_e": 3.01}, "O": {"coordination": 3.2, "bond_A": 2.127, "bader_charge_e": -1.36}}, "rms_shift_from_the_pure_phase_A": 0.21, "share_of_Hf_and_Zr_with_eight_bonds_of_those_that_vacancies_allow": 0.68}, "r²SCAN": {"a_b_c_A": [5.21, 5.076, 5.076]}, "PBEsol": {"a_b_c_A": [5.175, 5.064, 5.062]}, "LDA": {"a_b_c_A": [5.098, 5.021, 5.007]}, "gap_eV": {"r²SCAN+rVV10": 4.29, "r²SCAN": 4.35, "PBEsol": 3.82, "LDA": 3.6, "HSE06": 5.54}, "last_filled_and_first_empty_levels'_shifts_from_the_polar_phase_eV": {"HSE06": [-0.12, 0.03]}}, "non-polar orthorhombic (Pbcn)": {"search": "PET-MAD relaxed 51 starts, of which 51 kept this phase, and r²SCAN+rVV10 refined 2.", "r²SCAN+rVV10": {"a_b_c_A": [5.719, 4.904, 5.207], "volume_per_cation_site_A3": 36.51, "by_element": {"Lu": {"coordination": 5.9, "bond_A": 2.183, "bader_charge_e": 2.23}, "Hf": {"coordination": 5.8, "bond_A": 2.08, "bader_charge_e": 2.74}, "Ta": {"coordination": 5.7, "bond_A": 1.987, "bader_charge_e": 3.05}, "O": {"coordination": 2.9, "bond_A": 2.077, "bader_charge_e": -1.36}}}, "r²SCAN": {"a_b_c_A": [5.746, 4.909, 5.225]}, "PBEsol": {"a_b_c_A": [5.723, 4.908, 5.204]}, "LDA": {"a_b_c_A": [5.651, 4.884, 5.151]}, "gap_eV": {"r²SCAN+rVV10": 4.68, "r²SCAN": 4.67, "PBEsol": 4.2, "LDA": 4.2, "HSE06": 5.9}, "last_filled_and_first_empty_levels'_shifts_from_the_polar_phase_eV": {"HSE06": [-0.36, 0.16]}}}, "r²SCAN+rVV10_structure_of_the_polar_phase": {"cell_A": [[10.467, 0.0, 0.0], [0.0, 10.045, 0.0], [0.0, 0.0, 10.096]], "fractional_positions": {"Lu": "0.0144 0.0085 0.0007; 0.5152 0.5052 0.5000", "Hf": "0.0172 0.0087 0.5001; 0.9839 0.2410 0.2507; 0.9851 0.2404 0.7499; 0.0151 0.5092 0.9999; 0.0155 0.5085 0.4999; 0.9829 0.7427 0.2522; 0.9816 0.7414 0.7504; 0.2334 0.0090 0.2483; 0.2334 0.0097 0.7505; 0.2644 0.2399 0.9973; 0.2676 0.2393 0.4979; 0.2332 0.5082 0.7513; 0.2677 0.7432 0.9981; 0.2653 0.7421 0.5012; 0.5166 0.0097 0.0008; 0.5155 0.0080 0.4979; 0.4852 0.2415 0.2518; 0.4838 0.2403 0.7503; 0.5166 0.5076 0.9999; 0.4853 0.7409 0.2501; 0.7346 0.0105 0.2497; 0.7361 0.0094 0.7524; 0.7670 0.2428 0.0016; 0.7674 0.2411 0.5012; 0.7337 0.5103 0.2504; 0.7329 0.5077 0.7496; 0.7677 0.7423 0.9994; 0.7650 0.7410 0.4995", "Ta": "0.2329 0.5098 0.2488; 0.4840 0.7403 0.7480", "O": "0.1352 0.1519 0.1290; 0.1188 0.1444 0.3755; 0.1327 0.1441 0.6238; 0.1245 0.1515 0.8711; 0.0693 0.4170 0.1876; 0.1877 0.4131 0.4229; 0.0678 0.4102 0.6796; 0.1854 0.4137 0.9331; 0.1399 0.6414 0.1283; 0.1171 0.6429 0.3736; 0.1340 0.6433 0.6245; 0.1164 0.6447 0.8762; 0.0705 0.9077 0.1900; 0.1863 0.9106 0.4337; 0.0685 0.9084 0.6802; 0.1905 0.9084 0.9268; 0.3824 0.1116 0.1248; 0.3683 0.0977 0.3744; 0.3828 0.1038 0.6246; 0.3691 0.1031 0.8754; 0.3129 0.3506 0.1848; 0.4320 0.3278 0.4283; 0.3176 0.3420 0.6775; 0.4323 0.3395 0.9317; 0.3804 0.6009 0.1272; 0.3571 0.6059 0.3697; 0.3843 0.6136 0.6317; 0.3696 0.6078 0.8738; 0.3213 0.8427 0.1745; 0.4355 0.8350 0.4325; 0.3218 0.8381 0.6853; 0.4402 0.8359 0.9237; 0.6325 0.1455 0.1249; 0.6174 0.1437 0.3744; 0.6330 0.1395 0.6254; 0.6156 0.1457 0.8761; 0.5656 0.4104 0.1808; 0.6902 0.4066 0.4259; 0.5699 0.4073 0.6899; 0.6851 0.4144 0.9346; 0.6312 0.6448 0.1225; 0.6219 0.6503 0.3720; 0.6302 0.6526 0.6312; 0.6125 0.6488 0.8720; 0.5662 0.9113 0.1821; 0.6844 0.9125 0.4342; 0.5621 0.9028 0.6863; 0.6852 0.9135 0.9339; 0.8779 0.1100 0.1297; 0.8685 0.1051 0.3764; 0.8848 0.1035 0.6258; 0.8629 0.1116 0.8721; 0.8209 0.3449 0.1795; 0.9386 0.3367 0.4337; 0.8178 0.3396 0.6807; 0.9375 0.3389 0.9329; 0.8851 0.6082 0.1247; 0.8685 0.6036 0.3754; 0.8813 0.6045 0.6242; 0.8655 0.6002 0.8751; 0.8167 0.8407 0.1805; 0.9338 0.8380 0.4324; 0.8152 0.8405 0.6806; 0.9306 0.8317 0.9259"}}, "notes_on_the_results": {"doubts": ["The cell that is listed as tetragonal is so only on average. It has distorted with the cell's own period, and only 68% of the Hf and Zr that could have eight bonds keep them. An undistorted tetragonal phase would lie higher."]}, "run_times": ["one phase's search with PET-MAD, and its r²SCAN+rVV10 relaxations in our DFT code, 3 runs (96 atoms): 202 to 640 s each on 4 vCPUs (AMD EPYC).", "one phase's search with PET-MAD, and its r²SCAN+rVV10 relaxations in our DFT code, 17 runs (96 atoms): 157 to 700 s each on 8 vCPUs (AMD EPYC).", "tighter r²SCAN+rVV10 relaxations of the phases in our DFT code, 16 runs (96 atoms): 67 to 328 s each on 8 vCPUs (AMD EPYC, Intel Xeon).", "r²SCAN+rVV10 single points in our DFT code, with a search for lower electronic states and Bader charges (96 atoms): 1,453 s on 8 vCPUs (AMD EPYC).", "the phases, bands and saddle relaxed again in r²SCAN, in our DFT code, with steps from PET-MAD (96 atoms): 1,541 s on 8 vCPUs (AMD EPYC).", "tighter r²SCAN relaxations of the phases in our DFT code (96 atoms): 489 s on 8 vCPUs (AMD EPYC 9755).", "r²SCAN single points in our DFT code, with a search for lower electronic states (96 atoms): 1,578 s on 8 vCPUs (AMD EPYC 9755).", "the phases, bands and saddle relaxed again in PBEsol, in our DFT code, with steps from PET-MAD (96 atoms): 1,104 s on 8 vCPUs (AMD EPYC).", "tighter PBEsol relaxations of the phases in our DFT code (96 atoms): 332 s on 8 vCPUs (AMD EPYC 9755).", "PBEsol single points in our DFT code, with a search for lower electronic states (96 atoms): 360 s on 8 vCPUs (AMD EPYC 9755).", "the phases, bands and saddle relaxed again in LDA, in our DFT code, with steps from PET-MAD (96 atoms): 1,487 s on 8 vCPUs (AMD EPYC).", "tighter LDA relaxations of the phases in our DFT code (96 atoms): 231 s on 8 vCPUs (AMD EPYC 9755).", "LDA single points in our DFT code, with a search for lower electronic states (96 atoms): 358 s on 8 vCPUs (AMD EPYC 9755).", "HSE06 single points in our DFT code, with a search for lower electronic states, 2 runs (96 atoms): 84 to 104 s each on one H100.", "r²SCAN+rVV10 single points in our DFT code, with a search for lower electronic states, 3 runs (96 atoms): 134 to 269 s each on 16 vCPUs (AMD EPYC)."]}